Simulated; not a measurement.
{"formula": "C11H10N2O4", "space_group": "P-1", "property": "Bader charges", "method": {"name": "r²SCAN+rVV10, with Bader's analysis of the density", "program": "our DFT code", "known_error": "In our tests on over 100 crystals, our DFT code's and VASP's mean charges of an element differed by 0.01 e in the median, and by about 0.3 e at most, in perchlorates, where our DFT code's match a calculation with all the electrons."}, "notes": ["Sites are numbered by element in the order of the structure's list, and are given only where an element's atoms differ by 0.05 e or more.", "A Bader charge is not an oxidation state: in a salt it's usually smaller, and in an alloy it also counts how the atoms share the space.", "Our own script averages the atoms' charges, and gives any maximum of the density on a bond between two like atoms of a non-metal or metalloid to those atoms.", "The remaining notes are on the crystal's structure and ground state.", "In a crystal of molecules, the gap in r²SCAN+rVV10 was typically 35 to 45% narrower than by G₀W₀ in our tests."], "structure": {"cell": {"a": 5.523, "b": 9.238, "c": 11.451, "alpha": 67.86, "beta": 77.38, "gamma": 74.19}, "sites": [["C", "2i", 0.0281, 0.1963, 0.082], ["C", "2i", 0.1161, 0.6618, 0.91], ["C", "2i", 0.1799, 0.2568, 0.2178], ["C", "2i", 0.2493, 0.3488, 0.3826], ["C", "2i", 0.2958, 0.8748, 0.5826], ["C", "2i", 0.3308, 0.2469, 0.3105], ["C", "2i", 0.3593, 0.2344, 0.8109], ["C", "2i", 0.3962, 0.3389, 0.4705], ["C", "2i", 0.3751, 0.7725, 0.5119], ["C", "2i", 0.4146, 0.7084, 0.1769], ["C", "2i", 0.4406, 0.866, 0.6706], ["H", "2i", 0.0163, 0.1255, 0.0282], ["H", "2i", 0.0868, 0.5233, 0.8033], ["H", "2i", 0.0716, 0.4356, 0.37], ["H", "2i", 0.0515, 0.7301, 0.223], ["H", "2i", 0.1201, 0.9636, 0.5693], ["H", "2i", 0.2772, 0.5845, 0.9558], ["H", "2i", 0.2618, 0.7803, 0.4425], ["H", "2i", 0.3307, 0.4175, 0.5264], ["H", "2i", 0.3548, 0.0473, 0.1693], ["H", "2i", 0.3747, 0.9468, 0.7246], ["O", "2i", 0.1654, 0.3423, 0.7767], ["O", "2i", 0.1981, 0.7754, 0.2287], ["O", "2i", 0.3765, 0.0885, 0.8393], ["O", "2i", 0.4417, 0.6138, 0.1223], ["N", "2i", 0.0191, 0.6269, 0.8258], ["N", "2i", 0.2094, 0.1483, 0.1612]], "relaxed_in": "r²SCAN+rVV10", "starting_structure": "a measured one from the Crystallography Open Database"}, "values": {"mean_charges_e": {"C": 0.48, "H": 0.24, "O": -1.25, "N": -1.35}, "charges_of_unlike_sites_e": {"C1": 0.43, "C2": 0.44, "C3": 1.06, "C4": -0.03, "C5": -0.02, "C6": 0.02, "C7": 1.77, "C8": -0.03, "C9": -0.05, "C10": 1.7, "C11": -0.03, "H1": 0.14, "H2": 0.55, "H3": 0.07, "H4": 0.66, "H5": 0.04, "H6": 0.18, "H7": 0.07, "H8": 0.06, "H9": 0.56, "H10": 0.1}, "mean_basin_volumes_Å3": {"C": 9.5, "H": 5.0, "O": 17.7, "N": 13.9}}, "ground_state": {"method": "r²SCAN+rVV10", "program": "our DFT code", "energy_above_hull_meV_per_atom": 190, "magnetic_order": "none"}, "notes_on_the_results": {"notes": ["The remaining notes are on the crystal's structure and ground state.", "Its volume ends 7% smaller than in the measured structure from which it began. The calculation leaves out thermal and zero-point expansion."]}, "run_times": {"this_property": ["Our DFT code, r²SCAN+rVV10 single point with Bader charges (54 atoms, 80 k-points): 34 s on 16 vCPUs (Intel Xeon)."]}}